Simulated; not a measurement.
{"formula": "Rb5Np2F12", "space_group": "C2/m", "property": "relaxed structure and formation energy", "method": {"name": "r²SCAN", "program": "dft", "known_error": "On compounds of Pa to Cm in our tests, with or without rVV10, it missed over 50 measured formation enthalpies by 0.07 to 0.08 eV per atom and 147 volumes by 2.2% on average."}, "notes": ["A learned potential took the relaxation's first steps, and DFT finished it. No distortion of lower symmetry was looked for, except any that an order of spins or orbitals brings, so the crystal may be unstable against one.", "The values with spin–orbit coupling rest on a further run, with no atom moved and the spins started along c. All the others leave it out. With Pa to Cm we haven't tested the coupling's effect on the formation energy against measurement, and it can differ much between functionals and between programs.", "The hull is built from a list of measured and predicted phases of these elements, in the same method. Most of those were relaxed by a learned potential and then loosely by DFT, which in a few left the potential's cell as it was.", "In our tests the cohesive energies of Th to Cm missed by up to 1 eV per atom.", "A label such as Rb1 counts that element's sites, in the structure's order.", "The formation energy is relative to bcc Rb, α-Np and F₂ molecules.", "Our list of phases has no other structure of this formula, so none was compared.", "A partly filled 5f shell has several states in r²SCAN, and a calculation can end in one that is up to 0.1 eV per atom above the lowest, with another gap and another ranking of the magnetic orders.", "The moments on neptunium are the spins alone, without the orbital moment, which opposes the spin and is usually as large or larger. The real moments on neptunium, and their order, may be quite different, or they may vanish.", "Neptunium has no stable isotope, so this crystal is radioactive.", "Its two gaps alone don't show whether spin–orbit coupling has inverted the bands.", "r²SCAN can give a metal moments that are too large, or that the real one lacks, and can choose the wrong order."], "caution": "Some of these results are doubtful; see the notes after them.", "structure": {"cell": {"a": 14.01, "b": 8.172, "c": 6.812, "beta": 98.13}, "sites": [["Rb", "2a", 0, 0, 0], ["Rb", "4i", 0.2388, 0, 0.4912], ["Rb", "4i", 0.3614, 0, 0.9871], ["Np", "4h", 0, 0.2531, 0.5], ["F", "4i", 0.0649, 0, 0.6442], ["F", "4i", 0.4751, 0, 0.6772], ["F", "8j", 0.103, 0.2072, 0.2721], ["F", "8j", 0.1435, 0.2993, 0.6938]], "relaxed_in": "r²SCAN", "before_relaxation": {"source": "a calculated one from the Alexandria database", "space_group": "C2/m", "cell": {"a": 14.049, "b": 8.312, "c": 6.891, "beta": 99.41}, "sites": [["Rb", "2a", 0, 0, 0], ["Rb", "4i", 0.2389, 0, 0.4823], ["Rb", "4i", 0.3611, 0, 0.9852], ["Np", "4h", 0, 0.2525, 0.5], ["F", "4i", 0.0662, 0, 0.6446], ["F", "4i", 0.4751, 0, 0.6734], ["F", "8j", 0.1002, 0.2103, 0.273], ["F", "8j", 0.144, 0.2966, 0.6994]]}}, "values": {"formation_energy_eV_per_atom": -3.496, "energy_above_hull_meV_per_atom": 37, "cohesive_energy_eV_per_atom": 4.71, "band_gap_eV": 0.0, "states_at_fermi_level_per_eV_per_atom": 0.5, "unenhanced_sommerfeld_coefficient_mJ_per_K2_per_mol_of_atoms": 1.18, "density_g_per_cm3": 4.86, "volume_Å3_per_atom": 20.32, "magnetic_order": "ferromagnetic", "kind_of_order_is_decided_in_this_method": false, "net_moment_μB_per_formula_unit": 7.0, "formation_energy_with_spin_orbit_eV_per_atom": -3.484, "band_gap_with_spin_orbit_eV": 0.05, "dimensions_of_bonding": 3, "is_polar": false, "nearest_neighbours_Å": {"Np–F": 2.28, "Rb–F": 2.71}, "neighbours": {"Rb1": "6 F (2 at 2.71 and 4 at 2.76 Å)", "Rb2": "10 F (5 at 2.75 to 2.81 and 5 at 3.19 to 3.50 Å)", "Rb3": "6 F at 2.73 to 3.06 Å", "Np": "8 F at 2.28 to 2.41 Å", "F1": "2 Np at 2.41 Å (118° apart) and 2 Rb at 2.71 and 2.78 Å", "F2": "2 Np at 2.40 Å (114° apart) and 3 Rb (1 at 2.82, 1 at 3.00 and 1 at 3.37 Å)", "F3": "1 Np at 2.29 Å and 4 Rb (3 at 2.76 to 3.06 and 1 at 3.50 Å)", "F4": "1 Np at 2.28 Å and 3 Rb (1 at 2.73, 1 at 2.75 and 1 at 3.19 Å)"}, "shortest_distances_of_other_pairs_Å": {"Rb–Rb": 3.57, "Rb–Np": 3.94}, "lowest_mixture_of_other_formulas": [{"formula": "Rb5NpF9", "space_group": "Cmc2_1", "share_of_atoms": 0.526, "formation_energy_eV_per_atom": -3.339, "structure_is_by_analogy": true}, {"formula": "RbNpF4", "space_group": "Pnma", "share_of_atoms": 0.316, "formation_energy_eV_per_atom": -3.808, "structure_is_from": "Alexandria"}, {"formula": "Rb2NpF6", "space_group": "Cmcm", "share_of_atoms": 0.158, "formation_energy_eV_per_atom": -3.629, "structure_is_by_analogy": true}], "energy_above_that_mixture_meV_per_atom": 37}, "notes_on_the_results": {"notes": ["The states at the Fermi level are averaged over about 0.1 eV. Its bands overlap so little that this average may be what gives it most of them, so they and the Sommerfeld coefficient are only rough.", "Through its 8 F, Np shares edges with 2 Np. That count leaves out Rb.", "The magnetic order is undecided, since the lowest states are too close to rank with confidence.", "A distortion to a lower symmetry shifts atoms by up to 0.02 Å, which is averaged out in the structure that is given.", "Any gap is under 0.05 eV, as the valence and conduction bands touch or nearly do. They are at most 0.03 eV apart. r²SCAN puts the filled 5f levels of neptunium too high and the empty ones too low, which can close a gap, and then makes its magnetic order unreliable. Such salts are usually insulators, so the real crystal may well have a gap."]}, "run_times": {"relaxation_and_ground_state": ["The learned potential PET-OMat, first guess at the structure, which DFT may not use (19 atoms): 7 s on 4 vCPUs (AMD EPYC).", "r²SCAN single point (19 atoms, 30 k-points, spin-polarised): 2.6 min on 4 vCPUs (Intel Xeon).", "r²SCAN single point, 25 runs (spin-polarised): from 22 s (19 atoms, 64 k-points, light settings) to 13 min (38 atoms, 120 k-points) on 16 vCPUs (Intel Xeon), summing to 85 min.", "r²SCAN relaxation, 3 runs (spin-polarised): from 6.7 min (19 atoms, 96 k-points, 9 steps) to 16 min (38 atoms, 60 k-points, 6 steps) on 16 vCPUs (Intel Xeon), summing to 36 min.", "r²SCAN single point with band energies, 2 runs (19 atoms, 240 k-points, spin-polarised): 4.2 min (bands at 316 k-points) and 7.2 min (bands at 52 k-points) on 16 vCPUs (Intel Xeon).", "r²SCAN single point with density of states (19 atoms, 60 k-points, 480-point k-mesh for the density of states, spin-polarised): 2.1 min on 16 vCPUs (Intel Xeon).", "r²SCAN+SOC single point with density of states (19 atoms, 60 k-points, 480-point k-mesh for the density of states): 22 min on 16 vCPUs (Intel Xeon).", "r²SCAN+SOC single point with band energies, 2 runs (19 atoms, 60 k-points): 12 min (bands at 16 k-points) and 27 min (with a search for the band edges over many further k-points) on 16 vCPUs (Intel Xeon).", "Together these used 52 vCPU-hours."]}}